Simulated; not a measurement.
{"formula": "Sc2Sn", "space_group": "P6_3/mmc", "property": "magnetic ground state among collinear orders", "method": {"name": "r²SCAN", "program": "dft", "known_error": "On metals with no moment on V to Ni or in an f shell in our tests, it told rightly whether a magnet has a net moment or is an antiferromagnet in 4 of 7, gave moments to 7 of 18 that have no magnetic order, and made weak magnets' moments several times too large. Its competing phases and elements may have used any of our builds. Put on one zero, their energies agreed within 0.13 meV per atom in nine of ten, but about one magnetic run in fifty ended in another state."}, "notes": ["The moments are spins alone, and a site's is that within a sphere whose radius is about 0.4 of its atom's shortest bond.", "A label such as Sc1 counts that element's sites, in the structure's order.", "The values with spin–orbit coupling rest on a further run, with no atom moved and the spins started along c. All the others leave it out.", "The polarisation is averaged over about 0.1 eV.", "r²SCAN can give a metal moments that are too large, or that the real one lacks, and can choose the wrong order."], "caution": "Some of these results are doubtful; see the notes after them.", "values": {"magnetic_order": "ferromagnetic", "kind_of_order_is_decided_in_this_method": true, "net_moment_μB_per_formula_unit": 1.78, "magnetisation_T": 0.31, "site_moments_μB": {"Sc1": 0.73, "Sc2": 0.48, "Sn": -0.09}, "spin_polarisation_at_fermi_level_percent": 26, "with_spin_orbit": {"sizes_of_spin_moments_μB": {"Sc": {"from": 0.48, "to": 0.71}}, "net_spin_moment_μB_per_formula_unit": 1.74}, "without_it_on_the_same_k_points": {"sizes_of_spin_moments_μB": {"Sc": {"from": 0.48, "to": 0.71}}, "net_spin_moment_μB_per_formula_unit": 1.74}, "list_of_orders": [{"order": "parallel spins", "energy_meV_per_magnetic_atom": 0}, {"order": "spins opposed in none of the Sc1–Sc1 pairs at 3.09 Å, 1/6 of the Sc1–Sc2 pairs at 3.29 Å and 1/3 of the Sc1–Sc1 pairs at 5.04 Å (0.2 to 0.7 μB on Sc)", "energy_meV_per_magnetic_atom": 25}, {"order": "spins opposed in none of the Sc1–Sc1 pairs at 3.09 Å and 2/3 at 5.04 Å (0.6 μB on only half of the Sc)", "energy_meV_per_magnetic_atom": 35}, {"order": "spins opposed in all of the Sc1–Sc1 pairs at 3.09 Å and 2/3 at 5.04 Å (0.5 μB on only half of the Sc)", "energy_meV_per_magnetic_atom": 55}]}, "structure": {"cell": {"a": 5.037, "c": 6.188}, "sites": [["Sc", "2a", 0, 0, 0], ["Sc", "2c", "1/3", "2/3", 0.25], ["Sn", "2d", "1/3", "2/3", 0.75]], "relaxed_in": "r²SCAN", "starting_structure": "a calculated one from the Alexandria database"}, "ground_state": {"method": "r²SCAN", "program": "dft", "energy_above_hull_meV_per_atom": 32}, "notes_on_the_results": {"notes": ["By their coarse meshes of k-points, the list's energies can be several meV off.", "This is the lowest state found from 11 collinear starts. The list's distances and energies, per Sc, are from rougher runs with fewer k-points, on the structure relaxed from parallel spins. With the two compared states relaxed and with the full k-points, the best other state of short period (spins opposed in none of the Sc1–Sc1 pairs at 3.09 Å and 2/3 at 5.04 Å) lies 34 meV per Sc higher. An order that turns over less often, as with two layers up and two down, or unevenly, as with one spin in four, lies closer to parallel spins, at +25 meV per Sc in the rougher runs, but isn't counted as the best other state. The list leaves out further states, from +57 up."]}}